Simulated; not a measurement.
{"formula": "NiCu6Zn12", "space_group": "R-3", "property": "electric field gradients and quadrupole couplings", "method": {"name": "r²SCAN", "program": "our DFT code", "known_error": "In our tests on 74 crystals, 83 quadrupole couplings of various elements lay typically 10% from the measured ones, and within 25% four times in five, though small ones can be far off."}, "notes": ["The gradients are for atoms at rest. Vzz is the tensor's principal value of largest size. A coupling is the size of eQVzz/h, for the isotope's tabulated quadrupole moment Q (Stone, IAEA, INDC(NDS)-0833, 2021). A site's number counts its element's sites in the structure's order.", "The gradient at Ni is less sure than the known error says. In our repeats of gradients over 0.3 × 10²¹ V/m² that passed our other checks, our DFT code's and VASP's sizes differed by over a quarter at 17 of 48 sites of Ni and 12 of 44 of Ir, against 4% of all others."], "caution": "Some of these results are doubtful; see the notes after them.", "values": {"sites": {"Ni": {"Vzz_1e21_V_per_m2": 4.57, "asymmetry": 0.0, "isotope": "61Ni", "quadrupole_coupling_size_MHz": 17.9, "highest_NQR_line_MHz": 8.94}, "Cu": {"Vzz_1e21_V_per_m2": 2.76, "asymmetry": 0.95, "Vzz_axis": "at 84° to its shortest bond (to Ni)", "isotope": "63Cu", "quadrupole_coupling_size_MHz": 14.7, "highest_NQR_line_MHz": 8.36}, "Zn1": {"Vzz_1e21_V_per_m2": -5.16, "asymmetry": 0.09, "isotope": "67Zn", "quadrupole_coupling_size_MHz": 15.2, "highest_NQR_line_MHz": 4.56}, "Zn2": {"Vzz_1e21_V_per_m2": 5.05, "asymmetry": 0.44, "isotope": "67Zn", "quadrupole_coupling_size_MHz": 14.9, "highest_NQR_line_MHz": 4.32}}}, "structure": {"cell": {"a": 8.89, "c": 10.862}, "sites": [["Ni", "3a", 0, 0, 0], ["Cu", "18f", 0.0247, 0.4346, 0.7029], ["Zn", "18f", 0.0333, 0.1848, 0.8171], ["Zn", "18f", 0.061, 0.8477, 0.4116]], "relaxed_in": "r²SCAN", "starting_structure": "a calculated one from the Alexandria database"}, "ground_state": {"method": "r²SCAN", "program": "our DFT code", "energy_above_hull_meV_per_atom": 33, "magnetic_order": "none"}, "notes_on_the_results": {"notes": ["By Löwdin's projections, Cu's d orbitals hold 9.81 electrons, and dxy + dx²−y² − (dxz + dyz)/2 − dz² is −0.02, with z along the axis of Vzz. These counts move charge from anions to cations, so they compare only between sites with like neighbours, and to about 0.03 electron. A positive imbalance makes Vzz more positive, but uneven p orbitals, which aren't counted, often outweigh it.", "At Ni, Zn1 and Zn2, a coarser mesh of k-points may change the gradient by up to a quarter, or by 0.04 × 10²¹ V/m² where it is small.", "Where the asymmetry is near 1, Vzz's sign and axis say little."]}, "run_times": {"this_property": ["Our DFT code, r²SCAN single point with electric field gradients, 2 runs (19 atoms): 15 s (432 k-points) and 41 s (686 k-points) on 16 vCPUs (AMD EPYC).", "Our DFT code, r²SCAN single point (19 atoms, 432 k-points): 35 s on 16 vCPUs (AMD EPYC).", "Together these used 24 vCPU-minutes."]}}